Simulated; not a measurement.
{"formula": "CsAuI3", "space_group": "I4/mmm", "property": "relaxed structure and ground state", "method": {"name": "r²SCAN+D4", "program": "dft", "in_general": "The crystal is relaxed with density functional theory in a plane-wave PAW code, using r²SCAN+D4, with spin. That is r²SCAN, a meta-GGA functional, with the D4 correction for dispersion forces. DFT starts from a learned potential's guess (PET-MAD or PET-OMat) where that lies near the starting structure, and from the starting structure too where the guess goes far. A few collinear magnetic orders are tried wherever a moment survives, and the relaxation keeps the starting symmetry unless such an order lowers it. All this is at 0 K, for perfectly ordered crystals, without zero-point energy, spin–orbit coupling or a Hubbard U. D4 adds an attraction between pairs of atoms, whose strength goes by their elements, their numbers of neighbours and their estimated charges, and a term for triples. For many elements the pairs' strength can change abruptly with the number of neighbours, which put steps of up to 40 meV per atom in the energies of their measured crystals as we scaled the cells. Such steps turned up with Be, Na, Mg, K, Ca, Cr, Mn, Fe, Co, Ni, Rb, Sr, Tc, Ru, Pd, In, Sn, Cs, Ba, Eu, Re, Os, Tl and Pb, though seldom with some of them. Smaller ones, of up to about 7 meV per atom, also turned up with some of the other elements, most often Mo and W.", "caveats": ["Spin–orbit coupling, which is left out, may narrow this gap. In our tests on 207 iodides, pooled over methods from PBE and r²SCAN to hybrids and G₀W₀, it took 0.2 eV off the gap in the median, and up to 0.5."]}, "notes": ["The dispersion term of r²SCAN+D4 can change abruptly with an atom's number of neighbours. As we scaled measured crystals' cells, this put steps of up to 5 meV per atom in the energies of some with Cs. We didn't check this crystal or its elements' references for such a step. One could make its cell and energy wrong."], "structure": {"cell": {"a": 8.287, "c": 12.13}, "sites": [["Cs", "4d", 0, 0.5, 0.25], ["Au", "2a", 0, 0, 0], ["Au", "2b", 0, 0, 0.5], ["I", "4e", 0, 0, 0.2155], ["I", "8h", 0.2708, 0.2708, 0]], "relaxed_in": "r²SCAN+D4", "starting_structure": "a measured one from the Crystallography Open Database", "before_relaxation": {"space_group": "I4/mmm", "cell": {"a": 8.284, "c": 12.092}, "sites": [["Cs", "4d", 0, 0.5, 0.25], ["Au", "2a", 0, 0, 0], ["Au", "2b", 0, 0, 0.5], ["I", "4e", 0, 0, 0.2139], ["I", "8h", 0.2742, 0.2742, 0]]}}, "values": {"volume_Å3_per_atom": 41.65, "density_g_per_cm3": 5.67, "formation_energy_eV_per_atom": -0.817, "band_gap_eV": 0.66, "least_direct_gap_eV": 0.68, "magnetic_order": "none"}, "measured": ["Measured at 297 K: a = 8.284 Å and c = 12.092 Å (Matsushita et al., Acta Crystallographica C, 1997; COD 2006239). The relaxed volume is 0.4% larger. In the measured cell, the relaxed fractional coordinates put every atom within 0.04 Å of its measured place."], "notes_on_the_results": {"notes": ["Relaxed CsAuI₃: space group I4/mmm, 10 atoms in the primitive cell, 41.65 Å³ per atom, 5.67 g/cm³", "Neighbours: Cs has 12 I (4 at 4.16 and 8 at 4.22 Å) [CsI₁₂ cuboctahedron]. Au1 has 6 I (2 at 2.61 and 4 at 3.17 Å, the nearest two 180° apart). Au2 has 6 I (4 at 2.69 and 2 at 3.45 Å) [AuI₄ square]. I1 has 2 Au at 2.61 and 3.45 Å (180° apart) and 4 Cs at 4.16 Å. I2 has 2 Au at 2.69 and 3.17 Å (180° apart) and 4 Cs at 4.22 Å.", "Formation energy: −0.817 eV per atom, from bcc Cs (space group Im-3m), fcc Au (space group Fm-3m) and solid I₂ (space group Cmce).", "Magnetism: no moments survive from a start with parallel spins.", "Band gap (r²SCAN+D4): 0.66 eV, indirect, from a point near k = (0.43, 0, 0.05) to a point near k = (0.49, 0, 0.08). At their nearest, the two edges' k-points lie 0.05 Å⁻¹ apart. The least direct gap is 0.68 eV, at a point near k = (0.46, 0, 0.08). Spin–orbit coupling, which is left out, may narrow this gap. In our tests on 207 iodides, pooled over methods from PBE and r²SCAN to hybrids and G₀W₀, it took 0.2 eV off the gap in the median, and up to 0.5. Here k is in the reciprocal axes of the conventional cell."]}, "run_times": {"this_calculation": ["r²SCAN+D4 single point (10 atoms, 3×3×3 k-mesh, spin-polarised): 20 s on 4 vCPUs (Intel Xeon).", "r²SCAN+D4 relaxation (10 atoms, 3×3×3 k-mesh, 5 steps): 20 s on 4 vCPUs (AMD EPYC).", "r²SCAN+D4 relaxation (10 atoms, 5×5×5 k-mesh, 3 steps): 7 s on 16 vCPUs (AMD EPYC).", "r²SCAN+D4 single point with band energies (10 atoms, 75 k-points, bands at 60 k-points): 7 s on 16 vCPUs (AMD EPYC).", "r²SCAN+D4 single point with band energies, 2 runs (10 atoms, 75 k-points): 15 s (bands at 23 k-points) and 15 s (bands at 22 k-points) on 4 vCPUs (Intel Xeon).", "Together these used 8.4 vCPU-minutes."]}}